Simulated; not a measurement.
{"formula": "Sr3NbN3", "space_group": "P6_3/m", "property": "spin–orbit splittings at the band edges", "method": {"name": "r²SCAN with spin–orbit coupling", "program": "dft", "known_error": "In our tests on 11 semiconductors with no atom heavier than tellurium, r²SCAN's split-off energies were typically 5% under the measured ones (in Carrier and Wei, arXiv:cond-mat/0403409), while its gaps are usually too narrow, and its spin splittings have had only one test against measurement (Sakano et al., arXiv:1205.3005)."}, "notes": ["The bands, and so the gap, were made self-consistent with spin–orbit coupling, with no atom moved.", "The crystal has an inversion, which with time reversal keeps every level twofold, so no band's spins are split."], "structure": {"cell": {"a": 7.908, "c": 5.47}, "sites": [["Sr", "6h", 0.3568, 0.1133, 0.25], ["Nb", "2c", "1/3", "2/3", 0.25], ["N", "6h", 0.1317, 0.7386, 0.25]], "relaxed_in": "r²SCAN", "starting_structure": "a calculated one from the Alexandria database"}, "values": {"r²SCAN_gap_without_the_coupling_eV": 1.09, "r²SCAN_gap_with_the_coupling_eV": 1.08, "valence_top_at": "H", "conduction_bottom_at": "K", "valence_spin_splitting_meV": 0, "valence_spin_splitting_coefficient_α_eV_Å": 0, "conduction_spin_splitting_meV": 0, "conduction_spin_splitting_coefficient_α_eV_Å": 0}, "ground_state": {"method": "r²SCAN", "program": "dft", "energy_above_hull_meV_per_atom": 80, "magnetic_order": "none"}, "notes_on_the_results": {"notes": ["Without the coupling, neither edge is a threefold level that lies clear of the other bands, so no split-off energy is given.", "The remaining notes are on the crystal's structure and ground state.", "At its size, the gap in r²SCAN is typically 20 to 40% too narrow, by our tests, and can be under half the real one."]}, "run_times": {"this_property": ["r²SCAN+SOC single point with band energies (14 atoms, 45 k-points, with a search for the band edges over many further k-points): 11 s on 16 vCPUs (AMD EPYC)."]}}